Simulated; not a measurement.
{"formula": "Y3NiPd2", "space_group": "P4/mmm", "property": "Bader charges", "method": {"name": "r²SCAN, with Bader's analysis of the density", "program": "our DFT code", "known_error": "In our tests on over 100 crystals, our DFT code's and VASP's mean charges of an element differed by 0.01 e in the median, and by about 0.3 e at most, in perchlorates, where our DFT code's match a calculation with all the electrons."}, "notes": ["Sites are numbered by element in the order of the structure's list, and are given only where an element's atoms differ by 0.05 e or more.", "A Bader charge is not an oxidation state: in a salt it's usually smaller, and in an alloy it also counts how the atoms share the space.", "Our own script averages the atoms' charges, and gives any maximum of the density on a bond between two like atoms of a non-metal or metalloid to those atoms.", "Electrons between the atoms, as in an electride, count as an atom's unless the density has a maximum there."], "caution": "The crystal's structure or ground state is in some doubt; see the notes after the results.", "values": {"mean_charges_e": {"Y": 1.6, "Ni": -1.56, "Pd": -1.61}, "charges_of_unlike_sites_e": {"Y1": 1.64, "Y2": 1.57}, "mean_basin_volumes_Å3": {"Y": 15.6, "Ni": 23.6, "Pd": 26.8}}, "structure": {"cell": {"a": 3.45, "c": 10.414}, "sites": [["Y", "1a", 0, 0, 0], ["Y", "2g", 0, 0, 0.3412], ["Ni", "1d", 0.5, 0.5, 0.5], ["Pd", "2h", 0.5, 0.5, 0.1689]], "relaxed_in": "r²SCAN", "starting_structure": "a calculated one from the Alexandria database"}, "ground_state": {"method": "r²SCAN", "program": "our DFT code", "energy_above_hull_meV_per_atom": 46, "magnetic_order": "none"}, "notes_on_the_results": {"notes": ["The remaining notes are on the crystal's structure and ground state.", "Another structure of this formula, one built by analogy with a form of Dy₃NiPd₂, in space group P2_1/m, lies 31 meV per atom below the crystal."]}, "run_times": {"this_property": ["Our DFT code, r²SCAN single point with Bader charges (6 atoms, 726 k-points): 17 s on 4 vCPUs (Intel Xeon)."]}}